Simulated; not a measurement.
{"material": "amorphous Ge₃₅Sb₂₄Te₂₉S₁₂", "family": "infrared chalcogenide glasses", "design": {"base": "Ge", "second": "Te", "second_percent": 29, "third": "S", "third_percent": 12, "fourth": "Sb", "fourth_percent": 24}, "nominal_atomic_percent": {"Ge": 35.0, "S": 12.0, "Sb": 24.0, "Te": 29.0}, "method": "One cell of this glass, which learned potentials quenched from the melt and DFT then relaxed. One cell's values scatter about the glass's. The melts were cooled under a load, which was chosen to bring six trial glasses near their measured densities. So fast a quench leaves more disorder than a real glass has, and the composition may really crystallise or unmix. VASP then calculated the cells in r²SCAN+rVV10 at one k-point, without spin. A cell counts as relaxed if no force is over 0.15 eV/Å. A learned potential proposes how the ions follow a strain or a field, and directions in which it slides are pinned. That can leave one cell's modulus a fifth too high. The moduli are Voigt's averages, an upper bound. Neighbours are counted within 0.4 Å of the sum of their covalent radii but not across four-membered rings, and their means are over the atoms. The mean bond length averages each kind of bond's median. The formation energy is from the elements' crystals and molecules, whose runs had their own cutoff and k-meshes, with no correction. The electrons' responses are plain r²SCAN's. The spectrum is of independent electrons on a finer mesh, with the empty bands raised by HSE06's shift. Tauc's line is fitted where α is 100,000 to 400,000 per cm. The index is at 1550 nm, from that spectrum alone. The index leaves out the defects' absorption, below the Tauc gap or under 0.25 eV in r²SCAN. A nearly gapless cell's index can be a fifth from the others'.", "check_against_measurements": {"summary": "Against measurements on chalcogenide films and glasses, this method's mean error, and its root-mean-square error in a change, were: density 3% low and 4% (32 cases, and 1 with no value); Young's modulus 14% low and 20% (32 cases); index 7% high and 11% (18 cases); dielectric constant κ 4% high and 24% (8 cases, and 2 with no value); Tauc gap 22% low and 29% (27 cases). Over amorphous materials of all sorts, they were 1% high and 2% for 50 bond lengths, and 1% high and 13% for 53 coordination numbers. Between like materials the Tauc gap did no better than predicting no change. There were too few cases to judge dielectric constant κ. No formation energy or thermal conductivity was compared.", "properties": {"density": {"bar": "met", "least_change_taken_as_resolved": "10%"}, "Young's modulus": {"bar": "missed, with an error in a change of 20%, against a bar of 13% and 44% for predicting no change", "least_change_taken_as_resolved": "22%"}, "refractive index": {"bar": "missed, with an error in a change of 11%, against a bar of 3.5% and 22% for predicting no change", "least_change_taken_as_resolved": "13%"}, "mean bond length": {"bar": "missed, with an error in a change of 2.7% among films, against a bar of 2% and 22% for predicting no change", "least_change_taken_as_resolved": "4%"}, "mean coordination number": {"bar": "missed, with an error in a change of 13% (15% among films), against a bar of 10% and 69% for predicting no change", "least_change_taken_as_resolved": "17%"}}, "failed": {"Tauc gap, between like materials": "an error in a change of 29%, against a bar of 9% and 24% for predicting no change"}}, "atoms_in_the_cell": {"Ge": 35, "S": 12, "Sb": 24, "Te": 29}, "density_g_per_cm3": 5.261, "youngs_modulus_gpa": 26.475, "mean_coordination": 3.0, "mean_bond_length_angstrom": 2.667, "formation_energy_ev_per_atom": 0.02, "static_dielectric_constant": 30.544, "refractive_index": 4.593, "tauc_gap_ev": 0.66, "bulk_modulus_gpa": 19.375, "shear_modulus_gpa": 10.405, "electronic_dielectric_constant": 17.327, "hse06_gap_between_levels_at_gamma_ev": 0.659, "failures": [], "structure_from_the_learned_potential": {"cubic_cell_side_angstrom": 14.359, "positions_angstrom": {"Ge": [[13.489, 1.327, 9.768], [12.047, 12.731, 8.857], [2.569, 6.152, 1.128], [10.001, 8.889, 5.641], [7.489, 8.644, 2.862], [11.307, 9.954, 7.424], [9.588, 5.21, 11.44], [10.808, 10.481, 2.195], [5.453, 10.255, 6.111], [11.054, 12.141, 13.296], [13.729, 13.128, 1.81], [7.544, 6.584, 4.252], [5.736, 10.144, 10.623], [13.811, 4.954, 12.539], [3.355, 7.48, 9.091], [9.264, 8.752, 1.121], [9.507, 13.685, 5.213], [2.029, 7.253, 6.949], [14.152, 14.218, 12.674], [9.956, 7.448, 12.56], [2.238, 11.079, 11.611], [5.436, 3.122, 3.44], [12.279, 7.207, 9.217], [7.527, 3.105, 11.07], [13.996, 8.986, 9.547], [13.027, 10.764, 5.173], [4.93, 0.069, 6.914], [12.124, 6.038, 1.515], [5.816, 9.936, 14.055], [3.988, 11.769, 10.011], [0.33, 12.488, 10.938], [8.218, 10.125, 13.618], [11.412, 1.896, 3.347], [1.033, 8.308, 3.32], [5.006, 5.365, 12.29]], "S": [[7.813, 5.118, 10.067], [12.536, 6.93, 7.029], [11.694, 0.065, 10.318], [4.952, 12.008, 13.888], [9.161, 3.313, 12.611], [10.642, 1.339, 5.519], [5.495, 3.066, 12.056], [5.011, 8.767, 12.304], [4.148, 5.468, 9.913], [0.047, 1.941, 11.766], [0.668, 5.463, 9.394], [1.728, 8.211, 1.05]], "Sb": [[4.987, 0.443, 1.26], [2.401, 3.642, 9.607], [4.98, 1.639, 9.035], [6.503, 1.382, 5.145], [8.487, 3.163, 6.244], [4.968, 9.083, 2.094], [1.153, 14.152, 8.936], [8.708, 4.293, 3.512], [4.302, 14.133, 11.153], [8.154, 11.204, 11.087], [0.668, 2.778, 1.481], [0.21, 5.217, 6.941], [12.017, 4.841, 10.419], [3.449, 8.063, 4.904], [2.809, 13.404, 5.65], [3.121, 11.126, 7.494], [7.073, 13.784, 3.079], [7.787, 1.007, 9.48], [6.471, 2.891, 0.955], [5.128, 5.537, 4.666], [0.677, 9.524, 7.151], [12.581, 10.915, 10.72], [2.601, 11.313, 14.282], [7.093, 13.855, 11.886]], "Te": [[1.724, 14.038, 0.117], [13.697, 13.379, 6.933], [5.175, 6.355, 1.357], [0.893, 11.087, 3.636], [6.449, 12.441, 7.616], [8.236, 10.495, 4.52], [9.815, 12.248, 7.686], [2.307, 2.996, 6.919], [6.028, 4.507, 7.132], [14.074, 1.281, 3.68], [2.541, 4.63, 13.398], [1.69, 8.478, 11.151], [8.822, 1.459, 1.686], [11.939, 8.499, 3.859], [8.572, 6.943, 6.586], [12.012, 0.15, 14.172], [12.642, 7.394, 12.849], [11.48, 4.619, 3.975], [9.492, 6.137, 0.649], [5.812, 8.403, 8.681], [12.837, 10.675, 0.424], [12.293, 3.087, 8.233], [10.073, 8.564, 9.538], [12.487, 3.689, 0.219], [3.283, 1.673, 3.171], [1.239, 5.044, 3.106], [8.883, 12.261, 0.615], [11.527, 12.7, 3.679], [4.622, 12.033, 3.94]]}}, "structure_relaxed_by_dft": {"cubic_cell_side_angstrom": 14.445, "positions_angstrom": {"Ge": [[13.567, 1.34, 9.946], [12.075, 12.823, 9.015], [2.684, 6.086, 1.04], [10.02, 9.039, 5.723], [7.565, 8.711, 2.816], [11.388, 10.094, 7.52], [9.675, 5.243, 11.447], [10.811, 10.632, 2.398], [5.419, 10.326, 6.228], [11.216, 12.056, 13.48], [13.806, 13.101, 1.826], [7.572, 6.708, 4.31], [5.791, 10.178, 10.743], [13.878, 5.282, 12.691], [3.328, 7.485, 9.148], [9.42, 8.741, 1.118], [9.671, 13.779, 5.231], [2.035, 7.289, 6.952], [14.341, 14.279, 12.785], [9.781, 7.442, 12.628], [2.314, 11.172, 11.589], [5.45, 3.127, 3.48], [12.388, 7.303, 9.308], [7.68, 3.056, 11.002], [14.107, 9.092, 9.641], [13.234, 10.584, 5.184], [4.976, 0.125, 6.909], [11.986, 6.095, 1.493], [5.873, 10.041, 14.188], [4.131, 11.84, 9.99], [0.361, 12.561, 11.03], [8.281, 10.182, 13.752], [11.265, 1.797, 3.359], [0.962, 8.119, 3.172], [5.08, 5.34, 12.316]], "S": [[8.02, 5.01, 9.922], [12.561, 6.909, 7.135], [11.737, 0.106, 10.464], [4.997, 12.122, 13.961], [9.296, 3.296, 12.559], [10.704, 1.375, 5.63], [5.627, 3.064, 11.981], [5.023, 8.863, 12.448], [4.136, 5.473, 9.965], [0.051, 1.948, 11.942], [0.712, 5.528, 9.359], [1.805, 8.14, 0.946]], "Sb": [[4.95, 0.37, 1.4], [2.395, 3.651, 9.593], [5.009, 1.607, 9.127], [6.65, 1.459, 5.219], [8.47, 3.364, 6.405], [4.993, 9.178, 2.109], [1.131, 14.274, 9.052], [8.609, 4.342, 3.649], [4.349, 14.163, 11.236], [8.189, 11.288, 11.226], [0.481, 2.779, 1.328], [0.167, 5.259, 6.948], [12.171, 4.953, 10.565], [3.424, 8.086, 4.865], [2.928, 13.576, 5.484], [3.103, 11.279, 7.513], [7.353, 14.154, 3.012], [7.807, 0.859, 9.519], [6.151, 2.943, 0.814], [5.119, 5.621, 4.654], [0.739, 9.618, 7.217], [12.678, 11.011, 10.893], [2.655, 11.376, 14.273], [7.146, 13.905, 12.032]], "Te": [[1.801, 14.083, 0.168], [13.781, 13.385, 7.104], [5.292, 6.454, 1.315], [1.058, 10.824, 3.665], [6.4, 12.532, 7.715], [8.344, 10.625, 4.46], [9.852, 12.39, 7.762], [2.342, 3.089, 6.897], [5.983, 4.633, 7.152], [13.985, 1.389, 3.58], [2.717, 4.453, 13.46], [1.726, 8.516, 11.219], [8.63, 1.704, 1.23], [11.903, 8.464, 3.907], [8.557, 7.119, 6.671], [12.202, 0.02, 14.309], [12.465, 7.567, 13.03], [11.396, 4.572, 3.896], [9.351, 6.101, 0.63], [5.814, 8.417, 8.801], [12.968, 10.656, 0.603], [12.432, 3.141, 8.394], [10.174, 8.684, 9.591], [12.475, 3.772, 0.101], [3.279, 1.611, 3.316], [1.286, 4.911, 2.984], [8.99, 12.354, 0.651], [11.846, 12.779, 3.91], [4.842, 12.145, 4.002]]}}, "run_times": ["melt and quench on a learned NEP in LAMMPS, and an anneal on PET-MAD-S 1.6, 6 runs (100 atoms): 1,374 to 1,559 s each on 4 vCPUs (AMD EPYC).", "r²SCAN+rVV10 relaxation in VASP, 6 runs (100 atoms): 530 to 964 s each on 16 vCPUs (AMD EPYC, Intel Xeon).", "r²SCAN response to a field in VASP, 4 runs (100 atoms): 1,562 to 4,018 s each on 16 vCPUs (AMD EPYC, Intel Xeon).", "r²SCAN+rVV10 force constants in VASP, 4 runs (100 atoms): 652 to 1,022 s each on 16 vCPUs (AMD EPYC).", "r²SCAN+rVV10 elastic constants in VASP, 6 runs (100 atoms): 832 to 1,466 s each on 16 vCPUs (AMD EPYC, Intel Xeon).", "HSE06 levels in VASP, 4 runs (100 atoms): 146 to 230 s each on 16 vCPUs (AMD EPYC, Intel Xeon).", "r²SCAN optical spectrum in VASP, 4 runs (100 atoms): 498 to 635 s each on 16 vCPUs (AMD EPYC, Intel Xeon)."]}